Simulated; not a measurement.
{"formula": "CaAg2PdF6", "space_group": "C2/m", "property": "effective masses", "method": {"name": "r²SCAN without spin–orbit coupling or phonons, as the bare bands' conductivity masses, averaged over each edge's carriers at 300 K", "program": "The DFT code and BoltzTraP2 26.3.1"}, "notes": ["A carrier's mass is the harmonic mean over directions.", "The distance to the next band is the least at one k-point, among the states within 0.1 eV of the edge.", "Values are capped at 50 mₑ. A heavier mass is only rough, and the interpolation's noise can make it far too light.", "Coordinates of k are in the reciprocal axes of the conventional cell.", "The remaining notes are on the crystal's structure and ground state.", "r²SCAN puts Cu's and Ag's filled d levels too high, so such a compound's gap is typically 1 to 2 eV too narrow, and can close."], "caution": "Some of these results are doubtful; see the notes after them.", "values": {"electron_mass_mₑ": 14, "electron_masses_by_direction_mₑ": {"along b": 6.2, "at 5° from the normal to the ab plane": 25, "at 5° from a": "over 50"}, "electron_density_of_states_mass_mₑ": 20, "effective_density_of_conduction_states_at_300_K_per_cm3": 2.2e+21, "conduction_bottom_at": "zone-boundary point k = (0.5, 0.5, 0)", "distance_to_the_next_conduction_band_eV": 0.67, "hole_mass_mₑ": 7.3, "hole_masses_by_direction_mₑ": {"at 3° from c": 2.8, "at 3° from the normal to the bc plane": 21, "along b": "over 50"}, "hole_density_of_states_mass_mₑ": 14, "effective_density_of_valence_states_at_300_K_per_cm3": 1.3e+21, "valence_top_at": "zone-boundary point k = (0.5, 0.5, 0)", "distance_to_the_next_valence_band_eV": 0.36}, "structure": {"cell": {"a": 11.314, "b": 6.111, "c": 4.307, "beta": 101.25}, "sites": [["Ag", "4i", 0.2783, 0, 0.7938], ["Ca", "2a", 0, 0, 0], ["Pd", "2d", 0, 0.5, 0.5], ["F", "4i", 0.1857, 0, 0.2806], ["F", "8j", 0.088, 0.2749, 0.7771]], "relaxed_in": "r²SCAN", "starting_structure": "a calculated one from the Alexandria database"}, "ground_state": {"method": "r²SCAN", "program": "dft", "energy_above_hull_meV_per_atom": 72, "magnetic_order": "none"}, "notes_on_the_results": {"notes": ["Electrons, whose edge lies at the zone-boundary point k = (0.5, 0.5, 0): 6.24 mₑ along b, 25.3 at 5° from the normal to the ab plane and 93 at 5° from a, with a harmonic mean of 14.2. Their density-of-states mass, with all bands and valleys, is 19.7 mₑ. At the edge's own wavevector, the next band lies 2.25 eV higher. Among the states within 0.1 eV of the edge, that vertical distance falls to about 0.67 eV.", "Holes, whose edge lies at the zone-boundary point k = (0.5, 0.5, 0): 2.81 mₑ at 3° from c, 21.4 at 3° from the normal to the bc plane and 170 along b, with a harmonic mean of 7.34. Their density-of-states mass, with all bands and valleys, is 13.9 mₑ. At the edge's own wavevector, the next band lies 0.47 eV lower. Among the states within 0.1 eV of the edge, that vertical distance falls to about 0.36 eV.", "The gap of these bands, 1.66 eV, is well under HSE06's with spin–orbit coupling, 3.33, so their edges may be other states than the real ones, or have other shapes."], "on_the_method": {"known_error": "We have no test on bands as narrow as its electrons' and holes', whose masses depend strongly on the functional, and whose real carriers often hop as small polarons."}}, "run_times": {"this_property": ["r²SCAN single point with band energies (10 atoms, 60 k-points, bands at 116 k-points): 15 s on 4 vCPUs (AMD EPYC).", "r²SCAN single point with band energies, 3 runs (10 atoms, 60 k-points): from 11 s to 14 s (both of those: bands at 320 k-points) on 16 vCPUs (AMD EPYC), summing to 38 s.", "BoltzTraP2, band interpolation and Boltzmann transport (10 atoms, 3 bands, 376 irreducible k-points): 5 s on 4 vCPUs (AMD EPYC).", "Together these used 11 vCPU-minutes."]}}